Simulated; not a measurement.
{"series": "Capture at the (+1/0) level of C on an anion's site, in several hosts", "what_changes": "the host", "about": "These values are gathered from the members' own records, and the series may have further members that aren't given here. A pair of members is compared in the methods that have both. The methods disagree on it if two put it in opposite orders, each by more than any stated margin, and it's otherwise too close to tell if one is within that margin. Signs are counted likewise. A percentage is null where the mean size is within the margin. Agreement between methods doesn't show that they're right.", "quantities": [{"quantity": "the level above the valence band, in eV", "methods_and_checks": ["DFT, in supercells of 120 to 224 sites, with the screened hybrid HSE06, r²SCAN with 1/ε∞ of exact exchange (DD-r²SCAN), the middle-range hybrid HISS and plain r²SCAN. Each has its own band edges and its own curves, along the line between the two charges' minima. A small v is a vacancy. HSE06's levels passed their lab check, missing 55 measured ones, mostly in Si, Ge and GaN, by 0.13 eV on average (10% of the gap), while HISS's and r²SCAN's failed it. HSE06's differences within a host missed by 0.14 eV, nearly their own mean size, its only three in oxides were about 0.4 eV too shallow, and no gate oxide or silicon nitride was checked."], "members": [{"member": "C_O in wurtzite ZnO", "note": "+1 is never the stable charge.", "HSE06": 1.3, "DD-r²SCAN": 1.82, "HISS": 1.89, "r²SCAN": 0.5}, {"member": "C_O in β-Ga₂O₃", "note": "It lies on site 3 of O's 3 kinds (3 Ga at a mean 1.87 Å in the crystal). +1 is never the stable charge.", "HSE06": 1.9, "DD-r²SCAN": 2.69, "HISS": 2.56, "r²SCAN": 1.11}, {"member": "C_N in bulk hexagonal BN", "note": "It's outside the gap in r²SCAN.", "HSE06": 0.07, "HISS": 0.21, "r²SCAN": -0.17}, {"member": "C_N in wurtzite AlN", "HSE06": 0.71, "DD-r²SCAN": 1.19, "HISS": 1.14, "r²SCAN": 0.24}, {"member": "C_O in Hf₀.₅Zr₀.₅O₂ in hafnia's polar orthorhombic form, with Hf and Zr in alternate (001) planes", "note": "+1 is never the stable charge. 0 is never the stable charge. Its own record has further notes.", "HSE06": 3.01, "DD-r²SCAN": 3.44, "HISS": 3.68, "r²SCAN": 2.25}, {"member": "C_N in β-Si₃N₄", "note": "It lies on site 1 of N's 2 kinds (3 Si at a mean 1.73 Å in the crystal). Its own record has further notes.", "HSE06": 1.13, "DD-r²SCAN": 1.37, "HISS": 1.41, "r²SCAN": 0.31}, {"member": "C_N in cubic BN", "note": "It's outside the gap in r²SCAN.", "HSE06": 0.31, "DD-r²SCAN": 0.61, "HISS": 0.65, "r²SCAN": -0.1}, {"member": "C_O in polar orthorhombic HfO₂", "note": "It lies on site 1 of O's 2 kinds (3 Hf at a mean 2.10 Å in the crystal). Its own record has further notes.", "HSE06": 3.04, "DD-r²SCAN": 3.51, "HISS": 3.72, "r²SCAN": 2.27}, {"member": "C_O in rock-salt MgO", "HSE06": 2.45, "DD-r²SCAN": 3.64, "HISS": 3.1, "r²SCAN": 1.83}, {"member": "C_N in orthorhombic Si₂N₂O", "note": "Its own record has further notes. It's outside the gap in r²SCAN."}, {"member": "C_O in α-Al₂O₃", "note": "+1 is never the stable charge. Its own record has further notes.", "HSE06": 2.81, "DD-r²SCAN": 3.7, "HISS": 3.35, "r²SCAN": 1.88}]}, {"quantity": "the mean of the two charges' relaxation energies, in eV", "methods_and_checks": ["DFT, in supercells of 120 to 224 sites, with the screened hybrid HSE06, r²SCAN with 1/ε∞ of exact exchange (DD-r²SCAN), the middle-range hybrid HISS and plain r²SCAN. Each has its own band edges and its own curves, along the line between the two charges' minima. A small v is a vacancy. These missed their lab check: 20 in HSE06, mostly in GaN, were too large by 0.17 eV on average (53% of their mean), as an offset and not a factor, though changes within a host were good to 28%."], "members": [{"member": "C_O in wurtzite ZnO", "note": "+1 is never the stable charge.", "HSE06": 0.79, "DD-r²SCAN": 0.89, "HISS": 0.96, "r²SCAN": 0.58}, {"member": "C_O in β-Ga₂O₃", "note": "It lies on site 3 of O's 3 kinds (3 Ga at a mean 1.87 Å in the crystal). +1 is never the stable charge.", "HSE06": 1.36, "DD-r²SCAN": 1.51, "HISS": 1.57, "r²SCAN": 1.22}, {"member": "C_N in bulk hexagonal BN", "HSE06": 0.23, "DD-r²SCAN": 0.27, "HISS": 0.31, "r²SCAN": 0.17}, {"member": "C_N in wurtzite AlN", "note": "r²SCAN's rests on an extended curve.", "HSE06": 0.76, "DD-r²SCAN": 0.84, "HISS": 0.92, "r²SCAN": 0.63}, {"member": "C_O in Hf₀.₅Zr₀.₅O₂ in hafnia's polar orthorhombic form, with Hf and Zr in alternate (001) planes", "note": "+1 is never the stable charge. 0 is never the stable charge. Its own record has further notes.", "HSE06": 1.08, "DD-r²SCAN": 1.11, "r²SCAN": 1.03}, {"member": "C_N in β-Si₃N₄", "note": "It lies on site 1 of N's 2 kinds (3 Si at a mean 1.73 Å in the crystal). Its own record has further notes.", "HSE06": 2.37, "DD-r²SCAN": 2.47, "HISS": 2.66, "r²SCAN": 2.07}, {"member": "C_N in cubic BN", "note": "HSE06's and r²SCAN's rest on an extended curve.", "HSE06": 0.83, "DD-r²SCAN": 0.86, "HISS": 1.08, "r²SCAN": 0.3}, {"member": "C_O in polar orthorhombic HfO₂", "note": "It lies on site 1 of O's 2 kinds (3 Hf at a mean 2.10 Å in the crystal). Its own record has further notes.", "HSE06": 1.14, "DD-r²SCAN": 1.17, "r²SCAN": 1.09}, {"member": "C_O in rock-salt MgO", "HSE06": 1.19, "DD-r²SCAN": 1.29, "HISS": 1.3, "r²SCAN": 1.12}, {"member": "C_N in orthorhombic Si₂N₂O", "note": "Its own record has further notes.", "HISS": 0.9, "r²SCAN": 0.51}, {"member": "C_O in α-Al₂O₃", "note": "+1 is never the stable charge. Its own record has further notes.", "HSE06": 3.42, "DD-r²SCAN": 3.64, "HISS": 3.76, "r²SCAN": 3.13}]}, {"quantity": "the classical barrier to capturing an electron, in eV, where the level is in the gap and the curves give one under 2.5", "methods_and_checks": ["DFT, in supercells of 120 to 224 sites, with the screened hybrid HSE06, r²SCAN with 1/ε∞ of exact exchange (DD-r²SCAN), the middle-range hybrid HISS and plain r²SCAN. Each has its own band edges and its own curves, along the line between the two charges' minima. A small v is a vacancy. These missed their lab check: half of 16 in HSE06 were 0.12 to 2.3 eV where the measured activation energy is under 0.09, so a high one doesn't show that the real capture is slow."], "members": [{"member": "C_O in wurtzite ZnO", "note": "+1 is never the stable charge. HSE06's, DD-r²SCAN's, HISS's and r²SCAN's rest on an extended curve.", "HSE06": 0.05, "DD-r²SCAN": 0.09, "HISS": 0.07, "r²SCAN": 0.01}, {"member": "C_O in β-Ga₂O₃", "note": "It lies on site 3 of O's 3 kinds (3 Ga at a mean 1.87 Å in the crystal). +1 is never the stable charge.", "r²SCAN": 0.05}, {"member": "C_N in bulk hexagonal BN", "note": "HSE06's is over 2.5."}, {"member": "C_N in wurtzite AlN", "note": "HSE06's is over 2.5."}, {"member": "C_O in Hf₀.₅Zr₀.₅O₂ in hafnia's polar orthorhombic form, with Hf and Zr in alternate (001) planes", "note": "+1 is never the stable charge. 0 is never the stable charge. Its own record has further notes."}, {"member": "C_N in β-Si₃N₄", "note": "It lies on site 1 of N's 2 kinds (3 Si at a mean 1.73 Å in the crystal). Its own record has further notes."}, {"member": "C_N in cubic BN", "note": "HSE06's is over 2.5."}, {"member": "C_O in polar orthorhombic HfO₂", "note": "It lies on site 1 of O's 2 kinds (3 Hf at a mean 2.10 Å in the crystal). Its own record has further notes."}, {"member": "C_O in rock-salt MgO", "note": "HSE06's, DD-r²SCAN's, HISS's and r²SCAN's rest on an extended curve."}, {"member": "C_N in orthorhombic Si₂N₂O", "note": "Its own record has further notes. HSE06's is over 2.5."}, {"member": "C_O in α-Al₂O₃", "note": "+1 is never the stable charge. Its own record has further notes. HSE06's, HISS's and r²SCAN's rest on an extended curve.", "HSE06": 0.0, "HISS": 0.01, "r²SCAN": 0.02}]}, {"quantity": "the classical barrier to capturing a hole, in eV, where the level is in the gap and the curves give one under 2.5", "methods_and_checks": ["DFT, in supercells of 120 to 224 sites, with the screened hybrid HSE06, r²SCAN with 1/ε∞ of exact exchange (DD-r²SCAN), the middle-range hybrid HISS and plain r²SCAN. Each has its own band edges and its own curves, along the line between the two charges' minima. A small v is a vacancy. These missed their lab check: half of 16 in HSE06 were 0.12 to 2.3 eV where the measured activation energy is under 0.09, so a high one doesn't show that the real capture is slow."], "members": [{"member": "C_O in wurtzite ZnO", "note": "+1 is never the stable charge.", "r²SCAN": 0.0}, {"member": "C_O in β-Ga₂O₃", "note": "It lies on site 3 of O's 3 kinds (3 Ga at a mean 1.87 Å in the crystal). +1 is never the stable charge. HSE06's, DD-r²SCAN's and HISS's rest on an extended curve.", "r²SCAN": 0.0}, {"member": "C_N in bulk hexagonal BN", "HSE06": 0.03, "DD-r²SCAN": 0.02, "HISS": 0.01}, {"member": "C_N in wurtzite AlN", "note": "DD-r²SCAN's and HISS's rest on an extended curve.", "HSE06": 0.0, "DD-r²SCAN": 0.06, "HISS": 0.03, "r²SCAN": 0.05}, {"member": "C_O in Hf₀.₅Zr₀.₅O₂ in hafnia's polar orthorhombic form, with Hf and Zr in alternate (001) planes", "note": "+1 is never the stable charge. 0 is never the stable charge. Its own record has further notes."}, {"member": "C_N in β-Si₃N₄", "note": "It lies on site 1 of N's 2 kinds (3 Si at a mean 1.73 Å in the crystal). Its own record has further notes.", "HSE06": 0.01, "DD-r²SCAN": 0.03, "HISS": 0.0}, {"member": "C_N in cubic BN", "note": "HSE06's rests on an extended curve.", "HSE06": 0.06, "DD-r²SCAN": 0.0, "HISS": 0.03}, {"member": "C_O in polar orthorhombic HfO₂", "note": "It lies on site 1 of O's 2 kinds (3 Hf at a mean 2.10 Å in the crystal). Its own record has further notes. HSE06's, DD-r²SCAN's, HISS's and r²SCAN's rest on an extended curve."}, {"member": "C_O in rock-salt MgO"}, {"member": "C_N in orthorhombic Si₂N₂O", "note": "Its own record has further notes.", "DD-r²SCAN": 0.0, "HISS": 0.06}, {"member": "C_O in α-Al₂O₃", "note": "+1 is never the stable charge. Its own record has further notes. HSE06's is not found, as the level stops moving.", "r²SCAN": 0.07}]}]}